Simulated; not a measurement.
{"formula": "MgV2O6", "space_group": "C2/m", "property": "point defect", "of": {"defect": "Cl on O's site", "site": ["O", "4i", 0.3488, 0, 0.8853]}, "method": {"name": "r²SCAN supercell at one k-point, searched from several starting structures in PBEsol, corrected for its size, and set against HSE06's band edges", "program": "VASP 6.6.1, with our DFT code for the band edges and the permittivity, and pydefect 0.10.1 for the correction", "known_error": "Twenty donors' levels were 0.15 eV from measured ones on average, but the seven deeper than 0.1 eV were 0.4 off and the worst 1.4; formation energies were 0.5 eV off for Schottky and Frenkel pairs, nearly all in halides, and a like calculation of neutral oxygen vacancies was 0.8 eV off."}, "notes": ["Charges from +1 to −1 were calculated, in a supercell of 72 atoms whose images lie 9.7 Å apart. There, at one mean-value k-point, away from Γ, VASP relaxed nine defect structures with PBEsol, and then, with r²SCAN, the best at each charge that the defect held. A relaxation stops, often at its first step in the second functional, once it is predicted to gain under 4 meV more in the first or 8 meV in the second, and that gain is counted. One that runs out of steps may have up to 50 meV left. The size correction (after Kumagai and Oba) uses a static permittivity of 8.1 to 19.4 by axis. Of three sites it is on the one that is lowest at a charge of +1, by 0.66 and 1.79 eV in PBEsol. Its other charges were started only there, and on another site its levels may differ.", "Only the nearest neighbours are listed, so longer bonds may be left out. In such a compound of V, HSE06's gap may be too wide as well as too narrow, and the levels' depths err with it. The edges' error also passes into the formation energies of charged states, and of those with a shallow or localised carrier.", "The remaining notes are on the crystal's structure and ground state.", "A real form can lie above another if it is made at high pressure or temperature. DFT can also misrank two forms, as r²SCAN puts rutile above anatase, and hcp Co above bcc.", "In our tests on thirteen oxides of pentavalent V, the gap in r²SCAN was from 13% narrower than the measured one to 30% wider, and more often wider."], "caution": "The crystal's structure or ground state is in some doubt; see the notes after the results.", "structure": {"cell": {"a": 9.327, "b": 3.439, "c": 6.784, "beta": 111.58}, "sites": [["Mg", "2a", 0, 0, 0], ["V", "4i", 0.1952, 0, 0.6596], ["O", "4i", 0.0416, 0, 0.7267], ["O", "4i", 0.3085, 0, 0.4364], ["O", "4i", 0.3488, 0, 0.8853]], "relaxed_in": "r²SCAN", "starting_structure": "a measured one from the Crystallography Open Database"}, "values": {"host_band_gap_eV": 4.16, "stable_charges": [1, 0], "transition_levels": [{"charges": "+1/0", "above_valence_band_eV": 2.65, "below_conduction_band_eV": 1.5}], "formation_energy_with_fermi_level_at_valence_band_top_eV": {"+1": -1.29, "0": 1.36}, "formation_energy_with_fermi_level_in_mid_gap_eV": 0.79, "growth_for_these_energies": {"favours_the_defect": "most", "chemical_potentials_from_elements_at_0_K_eV": {"Cl": -1.2, "O": -1.38}, "in_equilibrium_with": ["Cl₂ gas at 1000 K and 1 bar", "solid Mg₂V₂O₇ from the Materials Project", "solid V₆O₁₃ from the Materials Project"]}, "unpaired_electrons": {"+1": 0, "0": 1}, "capture_of_a_carrier": {"charge_before": 0, "captures": "hole", "zero_phonon_line_eV": 2.65, "relaxation_energy_eV": 0.48, "mean_phonon_energy_meV": 92, "huang_rhys_factor": 5.2, "classical_barrier_to_nonradiative_capture_eV": 2.46, "emission_peak_if_radiative_eV": 2.17, "emission_width_at_300_K_eV": 0.51}}, "ground_state": {"method": "r²SCAN", "program": "our DFT code", "energy_above_hull_meV_per_atom": 13, "magnetic_order": "none"}, "notes_on_the_results": {"notes": ["Aligned by the mean electrostatic potential, HSE06's valence-band top lies 0.66 eV below r²SCAN's, and its conduction-band bottom 0.54 eV above r²SCAN's, whose gap is 2.95 eV with the supercell's settings. Unless it is said below, a deep level stays put while those edges move, so its depth changes by that edge's shift.", "At a charge of +1, it has 1 V at 2.38 Å, 2 Mg at 2.42 to 2.45 Å and 4 O at 2.80 to 2.87 Å, where O had 1 V at 1.67 Å, 2 Mg at 2.18 Å and 4 O at 2.66 to 2.74 Å. At a charge of 0, with one unpaired electron and 74% of the atoms' spin on two V, it has 1 V at 2.39 Å, 2 Mg at 2.42 Å and 4 O at 2.80 to 2.90 Å, where O had 1 V at 1.67 Å, 2 Mg at 2.18 Å and 4 O at 2.66 to 2.74 Å, and one V atom has moved 0.7 Å away from the defect's site.", "At a charge of 0 the defect can capture a hole from the valence-band top, which frees 2.65 eV. The atoms then move, by 0.9 amu^½ Å in mass-weighted distance, and give 0.48 eV to phonons, so the emission peaks at 2.17 eV. Of that relaxation, 0.24 eV is the correction for the cell's size, mostly for the ions' polarisation beyond it. The motion and its forces are only those within the cell. By the forces that set off that motion, the phonons' mean energy is 92 meV, and so the Huang–Rhys factor is 5.2. That makes the band 0.49 eV wide at half its height in the cold, and 0.51 eV at 300 K. The two states' parabolas cross 2.5 eV up, which is the classical barrier to capture without light. Any error in HSE06's gap passes into these energies. Stiff modes rule the phonons' mean energy, so the Huang–Rhys factor is a lower bound. The hole is taken from its band's edge, though by this method it first traps itself in this crystal, by 0.46 eV, which would lower the zero-phonon line by as much. In our tests in GaN, this method's emission peaks were 0.15 to 0.9 eV too low.", "Cl₂ and O₂ are taken as no richer than at 1000 K and 1 bar, and all else is at 0 K. With the Fermi level less than 1.29 eV above the valence-band top its energy is below zero, so it would form until it had pushed the Fermi level back.", "The remaining notes are on the crystal's structure and ground state.", "The crystal lies 13 meV per atom above another structure of this formula, one built by analogy with a form of NiV₂O₆, in space group C2/c."]}, "run_times": {"this_property": ["Our DFT code, r²SCAN single point (9 atoms, 108 k-points): 7 s on 4 vCPUs (AMD EPYC).", "Our DFT code, HSE06 single point with band energies (9 atoms, 108 k-points, bands at 6 k-points): 45 s on 16 vCPUs (AMD EPYC).", "Our DFT code, r²SCAN single point with band energies (9 atoms, 240 k-points, bands at 4 k-points): 8 s on 4 vCPUs (AMD EPYC).", "Our DFT code, r²SCAN DFPT Γ-point phonons, permittivity and Born charges with their ground state (9 atoms, 108 k-points, 108-point k-mesh for the density and further k-points of its own for the field's response): 13 s on 16 vCPUs (AMD EPYC).", "pydefect, finite-size charge corrections, 13 runs: 2 to 4 s each on 4 vCPUs (Intel Xeon), summing to 32 s.", "Its runs, timed or not, include those on the perfect crystal, and any on an element, but not those behind its hull of competing phases."]}}